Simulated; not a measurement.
{"formula": "La2Co12As7", "space_group": "P-6", "property": "plasma frequency and Fermi velocity", "method": {"name": "r²SCAN", "program": "The DFT code and BoltzTraP2 26.3.1", "known_error": "In our tests on 28 metals, its plasma frequencies missed the measured ones by 13% in the median and were mostly too high, most of all in the magnets Fe and FeSn, at 1.7 and 2.6 times the measured."}, "notes": ["BoltzTraP2 interpolated the bands from 578 irreducible k-points. The sums over the Fermi surface are at 300 K, without spin–orbit coupling. The plasma frequency is Drude's, unscreened. All electrons are taken to have one mean free path λ, which isn't calculated. Correlations that make electrons heavier are left out.", "These are the figures of the magnetic order that is given, and can change much with that order.", "The remaining notes are on the crystal's structure and ground state.", "r²SCAN puts the magnetic metals Cr, Fe and Co too low in energy beside many of their compounds, so one that has been made can seem unstable, most of all where that element is among its competing phases.", "r²SCAN can give a metal moments that are too large, or that the real one lacks, and can choose the wrong order."], "structure": {"cell": {"a": 9.328, "c": 3.908}, "sites": [["La", "1a", 0, 0, 0], ["La", "1d", "1/3", "2/3", 0.5], ["Co", "3j", 0.0871, 0.3902, 0], ["Co", "3j", 0.3914, 0.205, 0], ["Co", "3k", 0.0446, 0.7585, 0.5], ["Co", "3k", 0.5631, 0.1343, 0.5], ["As", "1e", "2/3", "1/3", 0], ["As", "3j", 0.0721, 0.6371, 0], ["As", "3k", 0.2687, 0.0398, 0.5]], "relaxed_in": "r²SCAN", "starting_structure": "a calculated one from the Alexandria database"}, "values": {"plasma_frequency_eV": 1.9, "rms_fermi_velocity_1e5_m_per_s": 2.13, "resistivity_times_mean_free_path_1e-16_ohm_m2": 32.9, "lowest_plasma_frequency_eV": 1.29, "highest_plasma_frequency_eV": 2.73, "resistivity_times_mean_free_path_along_best_axis_1e-16_ohm_m2": 16.3, "resistivity_times_mean_free_path_along_worst_axis_1e-16_ohm_m2": 67.3, "spin_polarisation_of_current_percent": 65}, "ground_state": {"method": "r²SCAN", "program": "dft", "energy_above_hull_meV_per_atom": 97, "magnetic_order": "ferromagnetic"}, "notes_on_the_results": {"notes": ["The plasma frequency is 1.29 eV in the ab plane and 2.73 along c, with a root mean square of 1.90.", "The resistivity times λ is 67.3 × 10⁻¹⁶ Ω m² in the ab plane and 16.3 along c, with a harmonic mean of 32.9.", "The mean plasma frequency is 1.72 eV for the majority spin and 0.80 eV for the minority spin, which add in squares. In these sums the two spins have 0.24 and 0.19 states per eV and atom, with root-mean-square velocities of 2.58 and 1.35 × 10⁵ m/s. With one relaxation time, the current's spin polarisation is 65%, in favour of the majority spin."]}, "run_times": {"this_property": ["r²SCAN single point with band energies, 11 runs (21 atoms, 468 k-points, spin-polarised): from 94 s (bands at 81 k-points) to 8.0 min (bands at 160 k-points) on 16 vCPUs, summing to 47 min.", "BoltzTraP2, band interpolation and Boltzmann transport, 4 runs (21 atoms): from 4 s (18 bands, 35 irreducible k-points) to 7 s (19 bands, 578 irreducible k-points) on 4 vCPUs, summing to 21 s.", "Together these used 12 vCPU-hours."]}}